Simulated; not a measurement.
{"formula": "CaAu2Sn", "space_group": "Fm-3m", "property": "Bader charges", "method": {"name": "r²SCAN, with Bader's analysis of the density", "program": "our DFT code", "known_error": "In our tests on over 100 crystals, our DFT code's and VASP's mean charges of an element differed by 0.01 e in the median, and by about 0.3 e at most, in perchlorates, where our DFT code's match a calculation with all the electrons."}, "notes": ["A Bader charge is not an oxidation state: in a salt it's usually smaller, and in an alloy it also counts how the atoms share the space.", "Our own script averages the atoms' charges, and gives any maximum of the density on a bond between two like atoms of a non-metal or metalloid to those atoms.", "Electrons between the atoms, as in an electride, count as an atom's unless the density has a maximum there.", "The values leave out spin–orbit coupling."], "structure": {"cell": {"a": 7.016}, "sites": [["Ca", "4a", 0, 0, 0], ["Au", "8c", 0.25, 0.25, 0.25], ["Sn", "4b", 0.5, 0.5, 0.5]], "relaxed_in": "r²SCAN", "starting_structure": "a calculated one from the Open Quantum Materials Database"}, "values": {"mean_charges_e": {"Ca": 1.41, "Au": -0.88, "Sn": 0.35}, "mean_basin_volumes_Å3": {"Ca": 12.6, "Au": 25.8, "Sn": 22.2}}, "ground_state": {"method": "r²SCAN", "program": "our DFT code", "energy_above_hull_meV_per_atom": 52, "magnetic_order": "none"}, "notes_on_the_results": {"notes": ["The remaining notes are on the crystal's structure and ground state.", "Another structure of this formula, one from Alexandria in space group P6_3/mmc, lies 32 meV per atom below the crystal."]}, "run_times": {"this_property": ["Our DFT code, r²SCAN single point with Bader charges (4 atoms, 14×14×14 k-mesh): 11 s on 4 vCPUs (AMD EPYC)."]}}